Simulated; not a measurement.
{"formula": "La4P2Cl3", "space_group": "P-3m1", "property": "relaxed structure and formation energy", "method": {"name": "r²SCAN+rVV10", "program": "dft", "known_error": "On layered crystals in our tests, it missed measured formation enthalpies by 0.08 eV per atom and volumes by 1.9% on average. Its competing phases and elements may have used any of our builds. Put on one zero, their energies agreed within 0.13 meV per atom in nine of ten, but about one magnetic run in fifty ended in another state."}, "notes": ["The hull is built from a list of measured and predicted phases of these elements, in the same method. Most of those were relaxed by a learned potential and then loosely by DFT, which in a few left the potential's cell as it was.", "The states at the Fermi level are averaged over about 0.1 eV.", "A label such as La1 counts that element's sites, in the structure's order.", "The formation energy is relative to double hcp La, black P (measured enthalpies usually start from red P or else from white P, which lies higher) and Cl₂ molecules.", "Our list of phases has no other structure of this formula, so none was compared."], "structure": {"cell": {"a": 4.213, "c": 16.271}, "sites": [["La", "2c", 0, 0, 0.3125], ["La", "2d", "1/3", "2/3", 0.1139], ["P", "2d", "1/3", "2/3", 0.7878], ["Cl", "1a", 0, 0, 0], ["Cl", "2d", "1/3", "2/3", 0.4151]], "relaxed_in": "r²SCAN+rVV10", "before_relaxation": {"source": "a calculated one from the Alexandria database", "space_group": "P-3m1", "cell": {"a": 4.221, "c": 17.237}, "sites": [["La", "2c", 0, 0, 0.2985], ["La", "2d", "1/3", "2/3", 0.1118], ["P", "2d", "1/3", "2/3", 0.7963], ["Cl", "1a", 0, 0, 0], ["Cl", "2d", "1/3", "2/3", 0.3959]]}}, "values": {"formation_energy_eV_per_atom": -2.191, "energy_above_hull_meV_per_atom": 7, "cohesive_energy_eV_per_atom": 5.3, "band_gap_eV": 0.0, "states_at_fermi_level_per_eV_per_atom": 0.43, "unenhanced_sommerfeld_coefficient_mJ_per_K2_per_mol_of_atoms": 1.02, "density_g_per_cm3": 4.81, "volume_Å3_per_atom": 27.79, "magnetic_order": "none", "dimensions_of_bonding": 2, "is_polar": false, "nearest_neighbours_Å": {"La–P": 2.91, "La–Cl": 2.95}, "neighbours": {"La1": "3 P at 2.93 Å and 3 Cl at 2.95 Å [LaP₃Cl₃ octahedron]", "La2": "3 P at 2.91 Å and 3 Cl at 3.06 Å [LaP₃Cl₃ octahedron]", "P": "6 La (3 at 2.91 and 3 at 2.93 Å)", "Cl1": "6 La at 3.06 Å", "Cl2": "3 La at 2.95 Å"}, "lowest_mixture_of_other_formulas": [{"formula": "La6P3Cl5", "space_group": "C2/m", "share_of_atoms": 0.778, "formation_energy_eV_per_atom": -2.252, "structure_is_by_analogy": true}, {"formula": "La2PCl", "space_group": "R-3m", "share_of_atoms": 0.222, "formation_energy_eV_per_atom": -2.011, "structure_is_from": "Alexandria"}], "energy_above_that_mixture_meV_per_atom": 7}, "notes_on_the_results": {"notes": ["DFT reaches this structure both by itself and after a learned potential has taken the relaxation's first steps. No distortion of lower symmetry was looked for, except any that an order of spins or orbitals brings, so the crystal may be unstable against one.", "Through its 3 P and 3 Cl, La1 shares edges with 9 La, and corners with 3 La (La–P–La 179°). Through its 3 P and 3 Cl, La2 shares edges with 12 La, and corners with 6 La (La–P/Cl–La 179 to 180°).", "The strongest bonds, judged by their lengths, form layers, and the shortest contact between those is Cl–Cl at 3.68 Å.", "No lower state came from starting with parallel or opposed spins."]}, "run_times": {"relaxation_and_ground_state": ["The learned potential PET-MAD, first guess at the structure, which DFT may not use (9 atoms): 19 s on 4 vCPUs (AMD EPYC).", "r²SCAN+rVV10 single point, 5 runs (9 atoms): from 14 s (36 k-points, spin-polarised) to 17 s (288 k-points, light settings) on 4 vCPUs (Intel Xeon), summing to 76 s.", "r²SCAN+rVV10 single point, 7 runs (spin-polarised, light settings): from 4 s (9 atoms, 225 k-points) to 20 s (18 atoms, 144 k-points) on 16 vCPUs, summing to 78 s.", "r²SCAN+rVV10 relaxation, 3 runs (9 atoms): from 11 s (98 k-points, 6 steps) to 13 s (225 k-points, 6 steps) on 16 vCPUs (Intel Xeon), summing to 35 s.", "r²SCAN+rVV10 single point with band energies (9 atoms, 225 k-points, bands at 115 k-points): 19 s on 16 vCPUs (Intel Xeon).", "Together these used 42 vCPU-minutes."]}}